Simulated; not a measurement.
{"material": "amorphous Y₂O₃", "nominal_atomic_percent": {"O": 60.0, "Y": 40.0}, "how_its_cells_were_made": "The learned potential PET-MAD-S 1.6 cooled 6 melts of about 100 atoms (starting temperature 3400 to 4200 K) at 85 to 820 K/ps, with its pressure corrected to DFT's, to 45% of their starting temperature, and then to 300 K in a few ps. VASP, in r²SCAN+rVV10 without spin, then relaxed each glass's atoms and volume at 0 K. Springs kept the hot anions from pairing. So fast a quench leaves more disorder than a real glass has, and the composition may really crystallise or unmix.", "remarks": ["Some of these results are doubtful; see the notes after them."], "cell": "Number 4 of 5. One cell's values scatter about the glass's.", "atoms_in_the_cell": {"O": 60, "Y": 40}, "structure": {"method": "A learned potential's quench, last relaxed in r²SCAN+rVV10 by our DFT code.", "cubic_cell_side_angstrom": 11.373, "positions_angstrom": {"O": [[10.76, 11.3, 5.48], [0.58, 6.28, 9.98], [1.63, 6.46, 1.93], [10.84, 0.26, 8.52], [0.43, 7.62, 7.46], [7.79, 0.03, 7.87], [9.13, 5.79, 7.16], [7.42, 5.28, 1.41], [5.07, 2.66, 7.3], [4.81, 4.02, 1.84], [10.39, 5.55, 4.61], [1.08, 9.52, 9.24], [8.97, 2.08, 1.73], [9.48, 8.51, 4.7], [4.64, 4.31, 4.75], [8.92, 10.73, 2.89], [7.98, 3.06, 7.32], [7.22, 6.97, 4.13], [3.25, 0.85, 2.27], [5.64, 4.69, 10.03], [10.72, 3.21, 7.71], [9.55, 5.71, 10.74], [6.01, 5.76, 7.23], [8.77, 11.25, 10.53], [6.46, 8.61, 7.59], [2.27, 1.85, 5.03], [2.13, 2.25, 8.09], [1.84, 6.03, 4.86], [6.32, 9.97, 1.83], [0.33, 9.1, 0.96], [2.58, 4.09, 10.63], [1.14, 0.38, 11.05], [6.38, 8.65, 10.6], [7.71, 4.35, 4.45], [6.19, 1.32, 0.34], [9.58, 8.5, 10.38], [1.74, 11.17, 6.84], [3.68, 1.63, 10.23], [0.39, 11.34, 2.76], [9.28, 8.87, 7.47], [4.45, 7.43, 4.96], [7.71, 6.84, 9.19], [6.57, 9.95, 4.92], [2.68, 5.17, 8.08], [8.36, 1.49, 5.07], [4.29, 11.0, 8.1], [5.18, 1.48, 4.51], [3.8, 7.7, 7.66], [0.08, 3.0, 10.78], [3.74, 7.14, 10.64], [11.06, 2.91, 4.67], [9.22, 7.71, 1.88], [3.48, 9.44, 2.44], [8.14, 3.14, 10.23], [3.66, 10.26, 11.0], [3.72, 10.59, 5.06], [4.53, 6.86, 2.06], [1.03, 8.85, 4.31], [2.08, 3.62, 2.13], [10.58, 5.03, 1.9]], "Y": [[9.03, 1.6, 8.78], [10.85, 10.36, 10.57], [5.45, 7.1, 9.04], [4.76, 9.21, 6.4], [0.88, 4.15, 9.1], [4.72, 8.64, 0.69], [3.8, 5.78, 6.25], [6.37, 3.51, 0.39], [9.71, 3.7, 0.35], [3.82, 1.1, 6.46], [1.67, 11.06, 4.54], [2.06, 10.58, 1.25], [3.28, 5.45, 0.81], [7.91, 9.51, 9.05], [11.34, 9.9, 7.28], [3.96, 3.51, 8.95], [10.04, 6.98, 8.82], [2.0, 2.33, 0.35], [5.74, 5.54, 3.34], [9.49, 3.94, 5.92], [7.89, 0.28, 1.08], [0.72, 4.64, 3.46], [8.01, 7.08, 0.03], [7.6, 8.91, 3.3], [5.16, 0.16, 10.14], [2.83, 7.62, 3.5], [3.66, 2.73, 3.42], [7.65, 7.22, 6.36], [9.98, 1.31, 3.57], [6.51, 2.87, 5.6], [2.12, 7.5, 9.02], [8.85, 5.75, 3.12], [0.55, 1.77, 6.58], [8.4, 10.85, 5.86], [11.34, 7.24, 5.45], [4.93, 11.0, 3.31], [2.23, 0.1, 9.09], [10.67, 9.4, 2.94], [11.22, 6.87, 0.64], [7.48, 4.66, 8.65]]}}, "density": {"method": "The volume that VASP's r²SCAN+rVV10 gave after the learned potential's quench.", "known_error": "It was 4% from the measured density (root mean square) in 45 oxide glasses and dense films.", "g_per_cm3": 5.1}, "thermal_conductivity": {"method": "Calculated by the harmonic theory of Allen and Feldman, in r²SCAN+rVV10 without spin, by our plane-wave PAW DFT code. That relaxed the cell's atoms again at its volume, to 0.003 eV/Å, and found its force constants by perturbation theory, at 500 eV and Γ. They were interpolated to 4×4×4 wavevectors, with the long-ranged forces of the Born charges. A mode's diffusivity sums its couplings to the others by the heat flux, and we gave that sum's delta function a Gaussian's standard deviation of 0.99 meV, which is four spacings of the lower half of the modes. The modes have Bose–Einstein statistics, and the structure is frozen at every temperature. Anharmonicity, the long free paths of sound waves, any electrons' heat and a film's interfaces are left out.", "known_error": "It usually reads low, and it failed its check on films. For about 55 bulk oxide glasses at room temperature, it gave a median 0.8 of the measured value, and 0.65 to 1.1 for eight in ten. About a quarter of those were measured as diffusivities, which we multiplied by our own heat capacities. For 19 oxide and nitride films the median was 0.8 too, but that range was 0.5 to 1.6, and it predicted the changes between one laboratory's films no better than assuming none. In–Zn and In–Ga–Zn oxides read 0.45 to 0.75, and no oxide of Hf or Zr could be checked. Other temperatures are nearly unchecked, and the cold values can be much lower still, as Si₃N₄'s was at 100 K.", "at_300_k_w_per_m_k": 0.906, "along_x_y_and_z_at_300_k_w_per_m_k": [0.931, 0.884, 0.903], "by_temperature_w_per_m_k": {"100 K": 0.497, "150 K": 0.674, "200 K": 0.787, "250 K": 0.859, "300 K": 0.906, "400 K": 0.961, "500 K": 0.989, "600 K": 1.01}}, "dielectric_response": {"method": "Perturbation theory in r²SCAN+rVV10 by our DFT code, on a shifted 2×2×2 mesh, with the ions' part from the harmonic modes at Γ. One soft mode can dominate that part in a cell.", "known_error": "These weren't themselves checked against measurements. In 356 oxide cells both constants were a median 2% above those of a method in VASP, whose static constant erred by about 25% against measured oxides. That one was 1.6 to 1.8 times too high for five of nine films with much La or Zr, and only 0.4 to 0.6 of the four highest measured constants, those of Nb₂O₅, SrTa₂O₆, LaLuO₃ and a bismuth borate.", "electronic_dielectric_constant": 3.92, "static_dielectric_constant": 17.7, "mean_born_charges_e": {"O": -2.44, "Y": 3.66}}, "notes_on_the_results": {"remarks": ["3 of the 6 melts showed Bragg peaks at first, and ended amorphous only when cooled again, faster.", "1 of the 6 melts ended with crystallites or stacked layers, and is left out."]}, "run_times": ["r²SCAN+rVV10 relaxation, perturbation theory with a field and Allen–Feldman sums in our DFT code (100 atoms): 616 s on 16 vCPUs (AMD EPYC)."]}